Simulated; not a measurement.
{"formula": "CuGaI4", "space_group": "I-4", "property": "Raman spectrum", "method": {"name": "harmonic modes at Γ, from force constants by displacements in r²SCAN+rVV10, and Born charges and Raman tensors by perturbation theory in r²SCAN, with Placzek's formula for a powder's areas at 532 nm and 300 K, off resonance", "program": "The DFT code, with our own scripts for the modes, their symmetries and their areas", "known_error": "In our tests on 40 insulators, half of 110 measured Raman lines were met within 1.4%, and nine in ten within 7%; the line of largest area was the one that is measured strongest in 8 of 10 crystals (whose spectra we took from memory), and no efficiency was set against a measured one."}, "notes": ["Strongest means of largest area. Widths aren't calculated, and a narrow line may stand taller.", "Only a few kinds of bond are examined in naming a mode's motion, so it may also stretch others.", "Copper's filled 3d levels lie too high in r²SCAN, which often makes the gap far too narrow, so the electrons' response may be several times too large.", "Stability away from Γ wasn't calculated.", "The values leave out spin–orbit coupling.", "The remaining notes are on the crystal's structure and ground state.", "r²SCAN+rVV10 puts Cu's and Ag's filled d levels too high, so such a compound's gap is typically 1 to 2 eV too narrow, and can close.", "With spin–orbit coupling a gap in r²SCAN+rVV10 is usually too narrow, so it needn't be nearer the real one than the gap without."], "caution": "Some of these results are doubtful; see the notes after them.", "values": {"lines_allowed_by_symmetry": 11, "strongest_line_cm-1": 142, "strongest_line_percent_of_area": 51, "strongest_line_efficiency_1e-9_per_cm_per_sr": 3200, "total_efficiency_1e-9_per_cm_per_sr": 6400, "lines": [{"frequency_cm-1": 45, "symmetry": "E", "area_percent_of_strongest": null, "kinetic_energy_and_motion": "I 90%"}, {"frequency_cm-1": 65, "symmetry": "A", "area_percent_of_strongest": 1, "kinetic_energy_and_motion": "I 100%"}, {"frequency_cm-1": 65, "symmetry": "B", "area_percent_of_strongest": 11, "kinetic_energy_and_motion": "I 68%, Cu 29%"}, {"frequency_cm-1": 69, "symmetry": "E", "area_percent_of_strongest": 26, "kinetic_energy_and_motion": "I 63%, Ga 18%, Cu 18%"}, {"frequency_cm-1": 86, "symmetry": "B", "area_percent_of_strongest": 8, "kinetic_energy_and_motion": "I 74%, Ga 17%"}, {"frequency_cm-1": 106, "symmetry": "A", "area_percent_of_strongest": 12, "kinetic_energy_and_motion": "I 100%"}, {"frequency_cm-1": 137, "symmetry": "B", "area_percent_of_strongest": 8, "kinetic_energy_and_motion": "Cu 52%, I 48%; stretches Cu–I"}, {"frequency_cm-1": 142, "symmetry": "A", "area_percent_of_strongest": 100, "kinetic_energy_and_motion": "I 100%"}, {"frequency_cm-1": 142, "symmetry": "E", "area_percent_of_strongest": 29, "kinetic_energy_and_motion": "Cu 62%, I 37%; stretches Cu–I"}, {"frequency_cm-1": 209, "symmetry": "B", "area_percent_of_strongest": 1, "kinetic_energy_and_motion": "Ga 70%, I 30%; stretches Ga–I"}, {"frequency_cm-1": 213, "symmetry": "E", "area_percent_of_strongest": "<1", "kinetic_energy_and_motion": "Ga 69%, I 30%; stretches Ga–I"}], "optical_modes_by_where_symmetry_allows_them": {"Raman": "3A", "Raman and infrared": "4B + 4E"}, "mean_electronic_permittivity": 4.87}, "structure": {"cell": {"a": 6.07, "c": 11.472}, "sites": [["Cu", "2a", 0, 0, 0], ["Ga", "2c", 0, 0.5, 0.25], ["I", "8g", 0.2439, 0.2492, 0.3772]], "relaxed_in": "r²SCAN+rVV10", "starting_structure": "a measured one from the Crystallography Open Database"}, "ground_state": {"method": "r²SCAN+rVV10", "program": "dft", "energy_above_hull_meV_per_atom": 0, "magnetic_order": "none"}, "notes_on_the_results": {"notes": ["Its lines under 50 cm⁻¹ aren't counted among the strongest, in the shares or in the efficiencies. They lie close to the laser's own line, and their areas go nearly as the inverse square of an unsure frequency. As calculated, and in percent of the strongest line above 50 cm⁻¹, the area is 23 at 45 cm⁻¹.", "A spectrum might not resolve the strongest and the line at 142.1 cm⁻¹. As one line, they would have an efficiency of 4193 × 10⁻⁹ per cm and steradian, but only vibrations that symmetry makes equal count as one line here.", "In the vibration at 142 cm⁻¹, with the largest move of an atom taken as 0.1 Å, the first-order changes of length include +0.10 Å for Ga–I (2.58 Å long) and −0.05 Å for Cu–I (2.59 Å long).", "With a least direct gap of only 2.05 eV in r²SCAN+rVV10, the Raman strengths are rough, and in our test a gap of 1.2 eV gave ZnO the wrong strongest line. They grow fast as a gap narrows, so any error in the gap shows in them, and a laser of 2.33 eV that is near the real gap, or above it, gives other strengths, by resonance.", "Polar modes are given at their transverse frequencies, with only the Raman area that is scattered within about 15 cm⁻¹ of those. Their longitudinal and oblique waves scatter at other frequencies, up to 226 cm⁻¹, and are left out of the lines, the total and the shares."]}, "run_times": {"this_property": ["r²SCAN+rVV10 finite-difference Γ-point phonons with their ground state (6 atoms, 75 k-points): 32 s on 16 vCPUs (AMD EPYC).", "r²SCAN DFPT permittivity and Born charges with their ground state (6 atoms, 75 k-points, further k-points of its own for the field's response): 23 s on 16 vCPUs (AMD EPYC).", "r²SCAN DFPT Raman tensors and χ⁽²⁾ with their ground state (6 atoms, 4×4×4 k-mesh, 6×6×6 k-mesh for the density and further k-points of its own for the field's response): 86 s on 16 vCPUs (AMD EPYC).", "Together these used 38 vCPU-minutes."]}}